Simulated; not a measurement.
{"formula": "Ni2CuAl", "space_group": "Cmmm", "property": "plasma frequency and Fermi velocity", "method": {"name": "r²SCAN", "program": "The DFT code and BoltzTraP2 26.3.1", "known_error": "In our tests on 28 metals, its plasma frequencies missed the measured ones by 13% in the median and were mostly too high, most of all in the magnets Fe and FeSn, at 1.7 and 2.6 times the measured."}, "notes": ["BoltzTraP2 interpolated the bands from 686 irreducible k-points. The sums over the Fermi surface are at 300 K, without spin–orbit coupling. The plasma frequency is Drude's, unscreened. All electrons are taken to have one mean free path λ, which isn't calculated. Correlations that make electrons heavier are left out."], "values": {"plasma_frequency_eV": 5.37, "rms_fermi_velocity_1e5_m_per_s": 5.89, "resistivity_times_mean_free_path_1e-16_ohm_m2": 10.3, "lowest_plasma_frequency_eV": 4.19, "highest_plasma_frequency_eV": 6.74, "resistivity_times_mean_free_path_along_best_axis_1e-16_ohm_m2": 6.81, "resistivity_times_mean_free_path_along_worst_axis_1e-16_ohm_m2": 15.3}, "structure": {"cell": {"a": 5.237, "b": 6.378, "c": 2.703}, "sites": [["Ni", "4e", 0.25, 0.25, 0], ["Cu", "2c", 0.5, 0, 0.5], ["Al", "2d", 0, 0, 0.5]], "relaxed_in": "r²SCAN", "starting_structure": "a calculated one from the Alexandria database"}, "ground_state": {"method": "r²SCAN", "program": "dft", "energy_above_hull_meV_per_atom": 46, "magnetic_order": "none"}, "notes_on_the_results": {"notes": ["The plasma frequency is 6.74 eV along b, 4.86 along c and 4.19 along a, with a root mean square of 5.37. On their own k-mesh, these sums have 0.36 states per eV and atom at the Fermi level.", "The resistivity times λ is 6.81 × 10⁻¹⁶ Ω m² along b, 12.5 along c and 15.3 along a, with a harmonic mean of 10.3.", "The remaining notes are on the crystal's structure and ground state.", "The crystal lies 46 meV per atom above another structure of this formula, one built by analogy with a form of Pt₂CuAl, in space group P4/mmm."]}, "run_times": {"this_property": ["r²SCAN single point with band energies, 3 runs (4 atoms, 1,024 k-points): from 14 s (bands at 275 k-points) to 17 s (bands at 686 k-points) on 4 vCPUs (Intel Xeon), summing to 45 s.", "BoltzTraP2, band interpolation and Boltzmann transport, 2 runs (4 atoms, 4 bands): 6 s (686 irreducible k-points) and 7 s (275 irreducible k-points) on 4 vCPUs (AMD EPYC).", "Together these used 3.9 vCPU-minutes."]}}